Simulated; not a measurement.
{"series": "Ions by the loss of X from ZrHX3, in the gas", "what_changes": "the ligand X", "about": "These values are gathered from the members' own records, and the series may have further members that aren't given here. A pair of members is compared in the methods that have both. The methods disagree on it if two put it in opposite orders, each by more than any stated margin, and it's otherwise too close to tell if one is within that margin. Signs are counted likewise. A percentage is null where the mean size is within the margin. Agreement between methods doesn't show that they're right.", "quantities": [{"quantity": "the threshold at 0 K of dissociative attachment, with the electron on what is lost, in eV", "methods_and_checks": ["A threshold is the least energy that an electron has to bring for the parts at rest, with no barrier or resonance calculated, and a negative one means that the step gives out energy. Single points in PySCF, in a triple-zeta basis with diffuse functions (quadruple zeta for CCSD(T)), on ωB97X-D3(BJ) structures, with a shared spin–orbit shift and, unless the value is vertical, zero-point energy. A member may never have been made. Each ion has the lowest form that any start reached. Other isomers weren't searched for, and may lie lower. Thresholds of attachment aren't checked against measurements."], "members": [{"member": "e⁻ + ZrH(iPr)3 → ZrH(iPr)2 + iPr⁻ (X = iPr, isopropyl)", "note": "ZrH(iPr)3 has 1 further Zr–C contact at a bonding distance (2.63 Å) and 3 further Zr–H contacts at a bonding distance (2.28, 2.32, 2.35 Å). ZrH(iPr)2 has 2 further Zr–H contacts at a bonding distance (2.24, 2.33 Å) and 1 further Zr–C contact at a bonding distance (2.61 Å).", "ωB97M-V": 3.04, "PBE0-D3(BJ)": 3.06, "r²SCAN-D4": 2.94, "B2GP-PLYP-D3(BJ)": 3.16}, {"member": "e⁻ + ZrH(vinyl)3 → ZrH(vinyl)2 + C2H3⁻ (X = vinyl, vinyl)", "note": "ZrH(vinyl)3 has 3 further Zr–C contacts at a bonding distance (2.54 Å) and 3 further Zr–H contacts at a bonding distance (2.25 Å). ZrH(vinyl)2 has 2 further Zr–C contacts at a bonding distance (2.48 Å) and 2 further Zr–H contacts at a bonding distance (2.20 Å).", "ωB97M-V": 2.75, "PBE0-D3(BJ)": 2.85, "r²SCAN-D4": 2.77, "B2GP-PLYP-D3(BJ)": 2.92, "CCSD(T)": 2.83}, {"member": "e⁻ + ZrHF3 → ZrHF2 + F⁻ (X = F)", "ωB97M-V": 3.49, "PBE0-D3(BJ)": 3.48, "r²SCAN-D4": 3.55, "B2GP-PLYP-D3(BJ)": 3.48, "CCSD(T)": 3.53}, {"member": "e⁻ + ZrHCl3 → ZrHCl2 + Cl⁻ (X = Cl)", "ωB97M-V": 1.48, "PBE0-D3(BJ)": 1.54, "r²SCAN-D4": 1.57, "B2GP-PLYP-D3(BJ)": 1.62, "CCSD(T)": 1.57}, {"member": "e⁻ + ZrH(NHMe)3 → ZrH(NHMe)2 + NHMe⁻ (X = NHMe, methylamido)", "ωB97M-V": 3.73, "PBE0-D3(BJ)": 3.68, "r²SCAN-D4": 3.62, "B2GP-PLYP-D3(BJ)": 3.82, "CCSD(T)": 3.77}], "agreement": {"margin": 0.05, "all methods": {"on_each_member's_sign": {"agree": 5, "disagree": 0}, "on_each_pair's_order": {"agree": 10, "disagree": 0}}, "PBE0-D3(BJ) against ωB97M-V": {"on_each_member's_sign": {"agree": 5, "disagree": 0}, "on_each_pair's_order": {"agree": 10, "disagree": 0}, "mean_difference": 0.024, "mean_absolute_difference_as_percent_of_the_mean_size": 1.7, "mean_absolute_difference_in_changes_between_members_as_percent_of_their_mean_size": 7.1}, "r²SCAN-D4 against ωB97M-V": {"on_each_member's_sign": {"agree": 5, "disagree": 0}, "on_each_pair's_order": {"agree": 10, "disagree": 0}, "mean_difference": -0.008, "mean_absolute_difference_as_percent_of_the_mean_size": 2.6, "mean_absolute_difference_in_changes_between_members_as_percent_of_their_mean_size": 10.7}, "B2GP-PLYP-D3(BJ) against ωB97M-V": {"on_each_member's_sign": {"agree": 5, "disagree": 0}, "on_each_pair's_order": {"agree": 10, "disagree": 0}, "mean_difference": 0.102, "mean_absolute_difference_as_percent_of_the_mean_size": 3.7, "mean_absolute_difference_in_changes_between_members_as_percent_of_their_mean_size": 7.8}, "CCSD(T) against ωB97M-V": {"on_each_member's_sign": {"agree": 4, "disagree": 0}, "on_each_pair's_order": {"agree": 6, "disagree": 0}, "mean_difference": 0.0625, "mean_absolute_difference_as_percent_of_the_mean_size": 2.2, "mean_absolute_difference_in_changes_between_members_as_percent_of_their_mean_size": 2.5}}}, {"quantity": "the threshold at 0 K of dissociative ionisation, in eV", "methods_and_checks": ["A threshold is the least energy that an electron has to bring for the parts at rest, with no barrier or resonance calculated, and a negative one means that the step gives out energy. Single points in PySCF, in a triple-zeta basis with diffuse functions (quadruple zeta for CCSD(T)), on ωB97X-D3(BJ) structures, with a shared spin–orbit shift and, unless the value is vertical, zero-point energy. A member may never have been made. Each ion has the lowest form that any start reached. Other isomers weren't searched for, and may lie lower. The check that follows covers only the members that are marked as within it. On 16 measured thresholds of dissociative ionisation (of halomethanes, three hydrides and three carbonyls), ωB97M-V is off by a mean of 0.25 eV (2.1%), which passes the limit of 3% that was set beforehand, as do its trends."], "members": [{"member": "e⁻ + ZrH(iPr)3 → ZrH(iPr)2⁺ (rearranged) + iPr + 2 e⁻ (X = iPr, isopropyl)", "note": "ZrH(iPr)3 has 1 further Zr–C contact at a bonding distance (2.63 Å) and 3 further Zr–H contacts at a bonding distance (2.28, 2.32, 2.35 Å). ZrH(iPr)2⁺ has 1 new Zr–H contact at a bonding distance (2.17 Å). So this value isn't comparable with an intact ion's.", "ωB97M-V": 7.95, "PBE0-D3(BJ)": 7.8, "r²SCAN-D4": 7.7, "B2GP-PLYP-D3(BJ)": 7.97}, {"member": "e⁻ + ZrH(vinyl)3 → ZrH(vinyl)2⁺ + C2H3 + 2 e⁻ (X = vinyl, vinyl)", "note": "ZrH(vinyl)3 has 3 further Zr–C contacts at a bonding distance (2.54 Å) and 3 further Zr–H contacts at a bonding distance (2.25 Å).", "ωB97M-V": 9.63, "PBE0-D3(BJ)": 9.54, "r²SCAN-D4": 9.44, "B2GP-PLYP-D3(BJ)": 9.68, "CCSD(T)": 9.73}, {"member": "e⁻ + ZrHF3 → ZrHF2⁺ + F + 2 e⁻ (X = F)", "ωB97M-V": 14.52, "PBE0-D3(BJ)": 14.41, "r²SCAN-D4": 14.51, "B2GP-PLYP-D3(BJ)": 14.56, "CCSD(T)": 14.6}, {"member": "e⁻ + ZrHCl3 → ZrHCl2⁺ + Cl + 2 e⁻ (X = Cl)", "ωB97M-V": 12.73, "PBE0-D3(BJ)": 12.66, "r²SCAN-D4": 12.72, "B2GP-PLYP-D3(BJ)": 12.75, "CCSD(T)": 12.75}, {"member": "e⁻ + ZrH(NHMe)3 → ZrH(NHMe)2⁺ + NHMe + 2 e⁻ (X = NHMe, methylamido)", "ωB97M-V": 9.98, "PBE0-D3(BJ)": 9.81, "r²SCAN-D4": 9.76, "B2GP-PLYP-D3(BJ)": 10.02, "CCSD(T)": 10.11}], "agreement": {"margin": 0.05, "all methods": {"on_each_member's_sign": {"agree": 5, "disagree": 0}, "on_each_pair's_order": {"agree": 10, "disagree": 0}}, "PBE0-D3(BJ) against ωB97M-V": {"on_each_member's_sign": {"agree": 5, "disagree": 0}, "on_each_pair's_order": {"agree": 10, "disagree": 0}, "mean_difference": -0.118, "mean_absolute_difference_as_percent_of_the_mean_size": 1.1, "mean_absolute_difference_in_changes_between_members_as_percent_of_their_mean_size": 1.6}, "r²SCAN-D4 against ωB97M-V": {"on_each_member's_sign": {"agree": 5, "disagree": 0}, "on_each_pair's_order": {"agree": 10, "disagree": 0}, "mean_difference": -0.136, "mean_absolute_difference_as_percent_of_the_mean_size": 1.2, "mean_absolute_difference_in_changes_between_members_as_percent_of_their_mean_size": 4.2}, "B2GP-PLYP-D3(BJ) against ωB97M-V": {"on_each_member's_sign": {"agree": 5, "disagree": 0}, "on_each_pair's_order": {"agree": 10, "disagree": 0}, "mean_difference": 0.034, "mean_absolute_difference_as_percent_of_the_mean_size": 0.3, "mean_absolute_difference_in_changes_between_members_as_percent_of_their_mean_size": 0.5}, "CCSD(T) against ωB97M-V": {"on_each_member's_sign": {"agree": 4, "disagree": 0}, "on_each_pair's_order": {"agree": 6, "disagree": 0}, "mean_difference": 0.0825, "mean_absolute_difference_as_percent_of_the_mean_size": 0.7, "mean_absolute_difference_in_changes_between_members_as_percent_of_their_mean_size": 2.0}}}, {"quantity": "the threshold at 0 K of dissociative attachment, with the electron on what remains, in eV", "methods_and_checks": ["A threshold is the least energy that an electron has to bring for the parts at rest, with no barrier or resonance calculated, and a negative one means that the step gives out energy. Single points in PySCF, in a triple-zeta basis with diffuse functions (quadruple zeta for CCSD(T)), on ωB97X-D3(BJ) structures, with a shared spin–orbit shift and, unless the value is vertical, zero-point energy. A member may never have been made. Each ion has the lowest form that any start reached. Other isomers weren't searched for, and may lie lower. Thresholds of attachment aren't checked against measurements."], "members": [{"member": "e⁻ + ZrH(iPr)3 → ZrH(iPr)2⁻ (rearranged) + iPr (X = iPr, isopropyl)", "note": "ZrH(iPr)3 has 1 further Zr–C contact at a bonding distance (2.63 Å) and 3 further Zr–H contacts at a bonding distance (2.28, 2.32, 2.35 Å). ZrH(iPr)2⁻ has 2 new Zr–H contacts at a bonding distance (2.35 Å). So this value isn't comparable with an intact ion's. The triplet of ZrH(iPr)2⁻ lies too close to its singlet to be sure of its spin.", "ωB97M-V": 2.46, "PBE0-D3(BJ)": 2.4, "r²SCAN-D4": 2.27, "B2GP-PLYP-D3(BJ)": 2.43}, {"member": "e⁻ + ZrH(vinyl)3 → ZrH(vinyl)2⁻ (rearranged) + C2H3 (X = vinyl, vinyl)", "note": "ZrH(vinyl)3 has 3 further Zr–C contacts at a bonding distance (2.54 Å) and 3 further Zr–H contacts at a bonding distance (2.25 Å). ZrH(vinyl)2⁻ has 1 stretched or broken Zr–H bond (2.89 Å). So this value isn't comparable with an intact ion's. The methods disagree on the spin of ZrH(vinyl)2⁻: the triplet is lower in r²SCAN-D4, by up to 0.05 eV. The relaxed ZrH(vinyl)2⁻ is taken as the singlet in every method.", "ωB97M-V": 2.92, "PBE0-D3(BJ)": 2.78, "r²SCAN-D4": 2.65, "B2GP-PLYP-D3(BJ)": 2.83, "CCSD(T)": 2.73}, {"member": "e⁻ + ZrHF3 → ZrHF2⁻ + F (X = F)", "ωB97M-V": 6.01, "PBE0-D3(BJ)": 5.9, "r²SCAN-D4": 5.98, "B2GP-PLYP-D3(BJ)": 6.02, "CCSD(T)": 5.95}, {"member": "e⁻ + ZrHCl3 → ZrHCl2⁻ + Cl (X = Cl)", "note": "The singlet of ZrHCl2⁻ lies too close to its triplet to be sure of its spin.", "ωB97M-V": 3.76, "PBE0-D3(BJ)": 3.73, "r²SCAN-D4": 3.8, "B2GP-PLYP-D3(BJ)": 3.9, "CCSD(T)": 3.82}, {"member": "e⁻ + ZrH(NHMe)3 → ZrH(NHMe)2⁻ + NHMe (X = NHMe, methylamido)", "ωB97M-V": 3.92, "PBE0-D3(BJ)": 3.8, "r²SCAN-D4": 3.75, "B2GP-PLYP-D3(BJ)": 3.92, "CCSD(T)": 3.8}], "agreement": {"margin": 0.05, "all methods": {"on_each_member's_sign": {"agree": 5, "disagree": 0}, "on_each_pair's_order": {"agree": 9, "disagree": 0, "too_close_to_tell": 1}}, "PBE0-D3(BJ) against ωB97M-V": {"on_each_member's_sign": {"agree": 5, "disagree": 0}, "on_each_pair's_order": {"agree": 10, "disagree": 0}, "mean_difference": -0.092, "mean_absolute_difference_as_percent_of_the_mean_size": 2.4, "mean_absolute_difference_in_changes_between_members_as_percent_of_their_mean_size": 3.5}, "r²SCAN-D4 against ωB97M-V": {"on_each_member's_sign": {"agree": 5, "disagree": 0}, "on_each_pair's_order": {"agree": 9, "disagree": 0, "too_close_to_tell": 1}, "mean_difference": -0.124, "mean_absolute_difference_as_percent_of_the_mean_size": 3.7, "mean_absolute_difference_in_changes_between_members_as_percent_of_their_mean_size": 9.6}, "B2GP-PLYP-D3(BJ) against ωB97M-V": {"on_each_member's_sign": {"agree": 5, "disagree": 0}, "on_each_pair's_order": {"agree": 9, "disagree": 0, "too_close_to_tell": 1}, "mean_difference": 0.006, "mean_absolute_difference_as_percent_of_the_mean_size": 1.4, "mean_absolute_difference_in_changes_between_members_as_percent_of_their_mean_size": 6.2}, "CCSD(T) against ωB97M-V": {"on_each_member's_sign": {"agree": 4, "disagree": 0}, "on_each_pair's_order": {"agree": 5, "disagree": 0, "too_close_to_tell": 1}, "mean_difference": -0.0775, "mean_absolute_difference_as_percent_of_the_mean_size": 2.6, "mean_absolute_difference_in_changes_between_members_as_percent_of_their_mean_size": 8.6}}}]}